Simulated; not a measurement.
{"formula": "Li5Mg2Ag5", "space_group": "C2/m", "property": "electric field gradients and quadrupole couplings", "method": {"name": "r²SCAN", "program": "dft", "known_error": "In our tests on 74 crystals, 83 quadrupole couplings of various elements lay typically 10% from the measured ones, and within 25% four times in five, though small ones can be far off."}, "notes": ["The gradients are for atoms at rest. Vzz is the tensor's principal value of largest size. A coupling is the size of eQVzz/h, for the isotope's tabulated quadrupole moment Q (Stone, IAEA, INDC(NDS)-0833, 2021). A site's number counts its element's sites in the structure's order."], "caution": "Some of these results are doubtful; see the notes after them.", "structure": {"cell": {"a": 12.283, "b": 4.054, "c": 9.164, "beta": 117.55}, "sites": [["Li", "2a", 0, 0, 0], ["Li", "4i", 0.0872, 0, 0.7681], ["Li", "4i", 0.247, 0, 0.2302], ["Mg", "4i", 0.1569, 0, 0.496], ["Ag", "2d", 0, 0.5, 0.5], ["Ag", "4i", 0.3347, 0, -0.0018], ["Ag", "4i", 0.4132, 0, 0.7485]], "relaxed_in": "r²SCAN", "starting_structure": "a calculated one from the Alexandria database"}, "values": {"sites": {"Li1": {"Vzz_1e21_V_per_m2": -0.09, "asymmetry": 0.46, "isotope": "7Li", "quadrupole_coupling_size_MHz": 0.087, "highest_NQR_line_MHz": 0.045}, "Li2": {"Vzz_1e21_V_per_m2": 0.06, "asymmetry": 0.27, "isotope": "7Li", "quadrupole_coupling_size_MHz": 0.058, "highest_NQR_line_MHz": 0.029}, "Li3": {"Vzz_1e21_V_per_m2": 0.03}, "Mg": {"Vzz_1e21_V_per_m2": 0.3, "asymmetry": 0.57, "Vzz_axis": "towards a neighbouring Li", "isotope": "25Mg", "quadrupole_coupling_size_MHz": 1.46, "highest_NQR_line_MHz": 0.414}, "Ag1": {"Vzz_1e21_V_per_m2": -4.95, "asymmetry": 0.16}, "Ag2": {"Vzz_1e21_V_per_m2": -3.55, "asymmetry": 0.4}, "Ag3": {"Vzz_1e21_V_per_m2": 4.14, "asymmetry": 0.92}}}, "ground_state": {"method": "r²SCAN", "program": "dft", "energy_above_hull_meV_per_atom": 20, "magnetic_order": "none"}, "notes_on_the_results": {"notes": ["At Mg, a coarser mesh of k-points changes the gradient by 8%.", "At Li1, Li2, Li3, Ag1, Ag2 and Ag3, a coarser mesh of k-points may change the gradient by up to a quarter, or by 0.04 × 10²¹ V/m² where it is small.", "At Li3 the asymmetry comes out as 0.49, and 7Li's coupling and highest NQR line as 0.033 and 0.017 MHz. Only Vzz is given as a value, and it shows only that the gradient is near zero, since in a metal so small a one may be mostly the k-mesh's noise.", "Where the asymmetry is near 1, Vzz's sign and axis say little."]}, "run_times": {"this_property": ["r²SCAN single point with electric field gradients, 2 runs (12 atoms): 9 s (960 k-points) and 21 s (432 k-points) on 16 vCPUs."]}}